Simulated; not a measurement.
{"property": "core-level binding energies and their shifts (XPS)", "surface": "AlN(10-10), with one OH on each top Al and one H on each top N", "species": "HCl (hydrogen chloride), after a reaction on the surface. It is split into Cl (with no bond to the surface) and H (bonded to the surface's O). Within the adsorbate 1 Cl–H bond opened.", "structure_from": "r²SCAN+rVV10 in our DFT code relaxed it, after a search with a learned potential. That search was for the whole adsorbate and met this product on the way, so other products may lie lower, and the barrier to it wasn't calculated. In that functional it lies at -0.81 eV from the clean slab and the free adsorbate.", "series": ["Core levels of the products of the adsorption of the hydrides of Si, P, S and Cl on AlN(10-10), with one OH on each top Al and one H on each top N, changing the element", "Core levels of the products of the adsorption of the hydrogen halides on AlN(10-10), with one OH on each top Al and one H on each top N, changing the halogen", "Core levels of the products of the adsorption of HCl on AlN(10-10), changing how the surface is ended"], "slab": "The slab was cut from the bulk crystal, with 4 bilayers and the same ending on its back. That and the lowest 2 bilayers are held. The best arrangements from annealing with the learned potential PET-MAD-S were at most 0.01 eV lower in DFT. Here its cell has 48 Al, 48 N, 12 O, 25 H and Cl in all, on 0.93 nm², which makes 1.08 of the added species per nm². The clean face is metastable, as a rearranged form of a slab of 132 atoms lies about 1.3 eV lower in r²SCAN+rVV10.", "definition": "A binding energy is the energy that takes one electron out of that atom's core shell, with the other electrons relaxed and the nuclei held, as in the main line of an X-ray photoelectron spectrum (XPS). It counts from the clean face's vacuum level, with the substrate's own lines held where they are on the clean face, as spectra are aligned in practice. A measured spectrum counts from the sample's Fermi level, and so lies several eV lower, so it's the distances between the lines here, the substrate's included, that compare with one. A shift is this line less the other, so that a positive one is a higher binding energy. Its initial-state part is the change in the depth of the shell's Kohn–Sham level without a hole, and its final-state part is the rest, which is negative where the hole is better screened. Satellites, multiplets and vibrations are left out.", "method": "Plane-wave PAW DFT in VASP 6.6.1, in r²SCAN, HSE06 and PBEsol, all on that one structure, with a cutoff of 450 eV, real-space projectors, Gaussian smearing of 0.05 eV, the Γ point, and the Coulomb kernel cut off across the vacuum. The PAW files are Al_GW, N_GW, O, H and Cl_GW. Each energy is the difference of two self-consistent total energies, with and without the hole (ΔSCF). The hole is spherical and has no spin, and the rest of the core is frozen. The runs have no spin. The electron leaves the slab. Our own classical correction turns the thin slab, with a hole in every cell, into a thick solid with one hole. It treats the hole as a charge in a layered dielectric (after Komsa and Pasquarello, Phys. Rev. Lett. 110, 095505, 2013), whose permittivity is the slab's own answer to a field in r²SCAN. With a hole the bands' fillings are held, with few or no empty bands, so VASP's warnings of too few bands and of their order are expected. The energy is minimised until a step gains under 3 meV, or for at most 16 steps (twice, if those still gain over 30), in PBEsol from the ground state's orbitals, and then in each other functional from the last one's. That aims at the state which grows out of the ground state, though where the hole pulls an empty level down, electrons can drift into it. Charges are Bader's, from critic2, and count the hole's own. They're only a rough guide to a shift, since a hole makes its atom's basin swell, and the border between two atoms of one element moves easily. So a species' gain of Bader electrons overstates what the hole draws from the slab, most of all where its atom is bonded to the surface. A bond here is a distance within about 0.4 Å of the sum of two covalent radii.", "scale": "The calculation gives only differences, so each functional is made to match one measured line of each element, which no shift depends on: Cl 2p3/2 at 207.39 eV in HCl gas (as given by Beach, 1985); O 1s at 539.9 eV in H2O gas (as given by Ozaki et al., 2016); Al 2p3/2 at 72.7 eV from the Fermi level in aluminium (as given by Preobrajenski et al., 2021), with HSE06 made to match r²SCAN on AlCl3 gas instead; N 1s at 405.52 eV in NH3 gas (as given by Jana and Herbert, 2023). ", "known_errors": "Our lab check was on OH, water and small molecules on oxides, half of them on TiO₂. r²SCAN missed 14 measured shifts between two lines of one element in one sample by 0.30 eV on average, or 11% of their mean size (HSE06 by 0.31 eV and PBEsol by 0.29 eV), and by 1.1 at most, and had the right sign in 14 of the 14 of 0.2 eV or more. It missed 4 distances between lines of unlike elements by 0.34 eV on average, or 0.16% (HSE06 by 0.26 eV and PBEsol by 0.53 eV), and by 0.5 at most. That met our own marks. It had no case like this one, with such a species on this sort of substrate, so these values' errors may be larger. The scale of Al is set in a metallic crystal, and carries over to other materials less well. On such scales r²SCAN's binding energies of gases were off from measurements by -0.1 to +0.1 eV for Sn, -1.2 to -0.3 eV for Ti, -1.1 to -0.3 eV for Cr, +0.3 to +0.4 eV for Fe and +0.2 to +0.9 eV for Co (at most 0.3%), and no other element was tested. A distance between such a line and another element's has that error too, and shifts between like compounds should be surer. On the molecules by which we chose the PAW files, r²SCAN's shifts differed on average from those of all-electron PySCF, whose whole core relaxes, by 0.09 eV for Cl (3%; 7 molecules; 0.03 eV in the final-state part alone), 0.03 eV for O (2%; 8 molecules; 0.05 eV in the final-state part alone), 0.15 eV for Al (6%; 6 molecules; 0.09 eV in the final-state part alone) and 0.04 eV for N (1%; 8 molecules; 0.02 eV in the final-state part alone). In tests on a few insulators and semiconductors, a line moved by 0.03 eV on average and 0.16 at most with the holes twice as far apart, at the same coverage (21 holes, in PBEsol); by 0.03 eV on average and 0.10 at most with a thicker slab (9 holes, in PBEsol); by 0.01 eV on average and 0.08 at most with a finer k-mesh (15 holes, in PBEsol); by 0.03 eV on average and 0.13 at most with a cutoff of 600 eV and exact projectors (9 holes, in r²SCAN). Between our thin slabs of one compound, the distance of the substrate's own lines from each other varies by up to about 0.4 eV (0.7 in SrTiO₃). No shift of a surface species from a free molecule was checked against measurements, and such a one also has the error of the face's vacuum level. The lines are for this coverage, and include the field of the species in the other cells. In three PBEsol tests outside metals, a quarter of the coverage moved a line by 0.14 to 0.37 eV, or 14 to 27% of the species' change to the vacuum level. A line also depends on its structure: bonds 0.02 Å shorter moved one molecule's Hf 4f by 0.22 eV.", "substrate": {"about": "Its own lines are of a hole on one atom near the clean slab's middle, which is only 6 Å under its outermost atoms, moved by their initial-state shifts to the mean of that element's atoms there.", "binding_energy_eV": {"Al 2p3/2": {"r²SCAN": 78.35, "HSE06": 78.31, "PBEsol": 78.13}, "N 1s": {"r²SCAN": 401.78, "HSE06": 401.89, "PBEsol": 401.87}}, "electronic_permittivity_in_the_slab's_middle_in_r²SCAN": 4.1, "change_of_the_vacuum_level_from_the_clean_face's_in_r²SCAN_eV": 0.7}, "lines": [{"line": "Cl 2p3/2", "atom": "Cl1", "which_is": "Cl (which has no bond to the surface)", "atoms_like_it_with_itself": 1, "hydrogen_bonds": ["accepted from N, 2.29 Å from the H", "accepted from O, 2.19 Å from the H", "accepted from O, 1.79 Å from the H"], "height_over_the_clean_face's_outermost_heavy_atom_ang": 1.2, "binding_energy_eV": {"r²SCAN": 202.61, "HSE06": 202.57, "PBEsol": 202.68}, "shifts": [{"from": "free HCl's Cl bonded to H", "eV": {"r²SCAN": -4.78, "HSE06": -4.82, "PBEsol": -4.71}, "initial-state_part_in_r²SCAN_eV": -2.39, "final-state_part_in_r²SCAN_eV": -2.39}], "in_r²SCAN": {"bader_charge_without_and_with_the_hole_e": [-0.73, 0.05], "species'_gain_of_bader_electrons_with_the_hole": 0.21, "correction_for_the_hole's_images_already_included_eV": 3.96}}, {"line": "O 1s", "atom": "O2", "which_is": "surface O bonded to 2 H and Al", "atoms_like_it_with_itself": 1, "bond_lengths_ang": {"H": [1.01, 1.05], "Al": [1.81]}, "hydrogen_bonds": ["donated to O, 1.65 Å from the H", "donated to Cl, 1.79 Å from the H"], "height_over_the_clean_face's_outermost_heavy_atom_ang": 0.1, "binding_energy_eV": {"r²SCAN": 538.39, "HSE06": 538.37, "PBEsol": 538.24}, "in_r²SCAN": {"bader_charge_without_and_with_the_hole_e": [-1.46, -0.88], "correction_for_the_hole's_images_already_included_eV": 3.77}}], "agreement_of_the_functionals": {"shifts_whose_sign_they_agree_on": 1, "shifts_whose_sign_they_disagree_on": 0, "their_mean_span": "0.12 eV, or 2% of the shifts' mean size"}, "clean_face's_top_atoms'_binding_energies_in_r²SCAN_eV": ["O bonded to H and Al, 0.0 Å deep: 536.44"], "structure": {"about": "In Å, with z along the outward normal. The atoms with lines are numbered, and the rest of the species and the slab's nearest atoms follow.", "cell_ang": [[10.556, 0.0, 0.0], [-4.685, 8.773, 0.0], [0.0, 0.0, 24.0]], "atoms": ["Cl1 0.00 0.00 0.00", "O2 0.43 2.57 -1.11", "H 1.33 2.94 -0.88", "H 0.26 1.67 -0.60", "Al -0.01 2.82 -2.85", "H -2.00 0.66 -0.58", "H 1.24 0.24 -1.90", "O 2.79 3.65 -1.19", "H -1.41 -1.09 -1.92", "H -1.11 4.83 -1.97", "N 1.63 3.02 -3.74", "N -0.90 4.46 -2.91", "O -2.77 0.85 -1.14", "N -1.11 1.55 -3.68", "N 1.46 0.06 -2.90", "H 0.20 -3.21 -0.55", "Al 2.73 4.26 -2.83", "H 3.43 4.03 -0.58", "N -1.30 -1.40 -2.90", "Al 2.51 1.35 -3.74"]}, "run_times": ["the ground state of a slab in VASP, in PBEsol and then r²SCAN and then HSE06, with its answer to a field (134 atoms): 679 s on 16 vCPUs (AMD EPYC).", "a core hole of a slab in VASP, in PBEsol and then r²SCAN and then HSE06, 2 runs (134 atoms): 465 to 490 s each on 16 vCPUs (AMD EPYC, Intel Xeon)."]}